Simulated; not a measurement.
{"formula": "La2SiN3", "space_group": "Cmce", "property": "optical response and colour of a metal", "method": {"name": "r²SCAN", "program": "dft", "known_error": "In our tests on 21 metals, its reflectance near 633 nm missed the measured one by 4 percentage points in the median, but by 19 to 28 in copper, TiN and AuAl₂, and in an earlier test by 38 in VN."}, "notes": ["The spectrum is that of independent particles, without local fields or spin–orbit coupling. The free electrons' damping isn't calculated, but taken as 0.1 eV. The transitions between bands are smeared by 0.1 eV, and their lifetimes, which would smooth peaks and dips, are left out.", "A reflectance is a flat surface's at normal incidence, and the colour is that of its mirror reflection in daylight. They and ε are means over polarisations. The film is free-standing and has that mean ε, and the sunlight is AM1.5G. The sphere is far smaller than the wavelength, and a value for a range is a mean over photon energy. The dip is the lowest clear local minimum from 390 to 750 nm, and its place is only rough.", "r²SCAN misplaces the f levels of La, so the transitions from or to them are unreliable.", "The lowest plasmon is taken as the first energy at which ε₁ rises through zero with an ε₂ under 2, or under 5 if that zero is sharp. The strongest peak of energy loss can lie far higher."], "values": {"unscreened_plasma_energy_of_free_electrons_eV": 3.23, "least_unscreened_plasma_energy_over_polarisations_eV": 2.68, "polarisation_of_plasmon_and_onset": "along a", "lowest_plasmon_eV": 1.47, "interband_onset_eV": null, "width_of_clear_window_above_plasmon_eV": 0.26, "reflectance_percent": {"450 nm": 19, "550 nm": 12, "633 nm": 10, "650 nm": 11}, "permittivity_at_633_nm": {"ε1": 2.1, "ε2": 1.7}, "dip_in_reflectance": {"wavelength_nm": 610, "reflectance_percent": 9}, "interband_ε2": {"0.5 eV": 15, "0.75 eV": 20, "1 eV": 4.1, "1.25 eV": 4.7, "1.5 eV": 3.1, "2 eV": 1.5, "3 eV": 2.9, "5 eV": 6.5}, "colour_CIELAB": {"L*": 41, "a*": 0, "b*": -15, "C*": 15}, "sunlight_absorbed_by_an_opaque_piece_percent": 66, "daylight_through_a_10_nm_film_percent": 84, "width_of_hyperbolic_range_eV": 0.0, "absorption_of_a_small_sphere_in_water_um2_per_um3": {"400 to 700 nm": 7.6, "700 to 1350 nm": 23}, "mean_interband_ε2_from_800_to_2500_nm": 8.8}, "structure": {"cell": {"a": 5.465, "b": 10.934, "c": 12.015}, "sites": [["La", "8f", 0, 0.0592, 0.141], ["La", "8f", 0, 0.1391, 0.572], ["Si", "8f", 0, 0.2437, 0.3328], ["N", "8e", 0.25, 0.2764, 0.25], ["N", "8f", 0, 0.0847, 0.3615], ["N", "8f", 0, 0.1577, 0.9477]], "relaxed_in": "r²SCAN", "starting_structure": "a calculated one from the Alexandria database"}, "ground_state": {"method": "r²SCAN", "program": "dft", "energy_above_hull_meV_per_atom": 35, "magnetic_order": "none"}, "notes_on_the_results": {"notes": ["The free electrons' plasma energy is 3.23 eV (3.6 along a, 3.3 along b and 2.7 along c). The plasmon is given for light polarised along a, where the crystal conducts best. With the transitions between bands, the lowest plasmon lies at 1.47 eV, where that polarisation's ε₁ rises through zero and ε₂, with the free electrons' part, is 1.2. By axis, the lowest plasmons are: 1.47 eV along a, none under 8 eV (a zero at 1.81 eV is too damped) along b and none under 8 eV (a zero at 0.55 eV is too damped) along c.", "Up to 8 eV, the mean ε₂ of the transitions between bands has local peaks of 20 at 0.6 eV and 6.9 at 5.2 eV. For light polarised along a, the ε₂ of the transitions between bands is already over 1 at 0.3 eV, the lowest energy that is looked at, so no onset is given. But it falls under 1 higher up. Counting only energies below 5 eV, it stays there longest from 1.35 eV, and that stretch ends at 1.73 eV. It stays under 1 from the plasmon up to 1.73 eV, which is a clear window of 0.26 eV.", "At 633 nm, depending on the polarisation, it reflects 10% along a, 8% along b and 12% along c, a contrast of 4 points.", "Between 0.5 and 5 eV, a small sphere of it in water absorbs with its most prominent peak at 1.22 eV, where its cross-section for each volume is 34 μm² per μm³ and ε is −3.1 + 1.8i for the polarisation that absorbs most. The sphere's plasmon needs ε₁ near −3.5 and a small ε₂.", "From 1.47 eV to 1.81 eV, ε₁ is negative for one polarisation and positive for another, and that is the widest of several such stretches. But to count as hyperbolic it has to be larger in size than ε₂ in both, and no such range is 0.05 eV wide. Within that stretch it comes nearest at 1.54 eV, where ε is 0.73 + 1.2i along a, −2.2 + 3.8i along b and −0.75 + 4.6i along c."]}, "run_times": {"this_property": ["r²SCAN single point with independent-particle optics (24 atoms, 180 k-points, 90-point k-mesh for the optics, 290 bands, k·p interpolation between the k-points): 75 s on 16 vCPUs (AMD EPYC)."]}}